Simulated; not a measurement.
{"formula": "Sr3Zn4", "space_group": "Cmcm", "property": "orbital make-up of the electronic states", "method": {"name": "r²SCAN, with Löwdin's projections of the states", "program": "our DFT code", "known_error": "In our tests on 61 crystals, our DFT code and VASP agreed within 0.05 eV on a centre and 1 point on a share nine times in ten, but another choice of orbitals often changes a share by 10 to 60% of itself, and typically moves a centre by 0.1 eV, or by 0.3 for an early metal's d and 0.7 for a metal's p."}, "notes": ["Our DFT code projects the states on free atoms' orbitals, made orthogonal by Löwdin's method, and our own script averages over energy, so counts and shares are approximate.", "A shell's centre is the mean energy of the middle 80% of its filled states, over all its element's atoms, and its marks are the means around their 10% and 90% points. Its count includes its share of the bonds, so a formally empty shell has one too.", "In our tests against measurement (in arXiv:1505.05245 and arXiv:2007.11150), r²SCAN put the d states of Zn and Cd 1.6 to 3.2 eV too high.", "Energies are from the Fermi level, and states are counted down to −17 eV. A shell may have gaps between its marks, so its centre is a mean and needn't be a level. Weight in a distant band can pull a mark far out, and the centre too.", "Densities of states are of both spins, and are converged to about 5%, except beside narrow peaks and in dips. Those at the Fermi level are averaged over about 0.1 eV, so beside a steep edge they take in its tail.", "The empty d shell of Sr is projected on for the shares, and not for the counts.", "The d shell of Sr is wide enough to take in part of the neighbours' states, so its weight at the Fermi level can be too high."], "caution": "Some of these results are doubtful; see the notes after them.", "values": {"filled_shells": {"Zn 3d": {"electrons_per_atom": 10.0, "centre_eV": -7.29, "lower_mark_eV": -7.7, "upper_mark_eV": -7.0}}, "states_at_the_fermi_level_per_eV_per_atom": 0.69, "mean_states_per_eV_per_atom_in_ranges_from_the_fermi_level": {"−1.5 to 0 eV": 0.5, "−0.3 to 0 eV": 0.68, "0 to 0.3 eV": 0.64, "0 to 1.5 eV": 0.7}, "shares_at_the_fermi_level_percent": {"Sr 4d": 57, "Zn 3d": 1, "the rest": 42}, "states_at_the_fermi_level_per_eV_per_atom_of_its_element": {"Sr 4d": 0.92, "Zn 3d": 0.007}}, "structure": {"cell": {"a": 4.577, "b": 11.466, "c": 14.569}, "sites": [["Sr", "4c", 0, 0.0254, 0.25], ["Sr", "8f", 0, 0.263, 0.6045], ["Zn", "4a", 0, 0, 0], ["Zn", "4c", 0, 0.3314, 0.25], ["Zn", "8f", 0, 0.449, 0.0814]], "relaxed_in": "r²SCAN", "starting_structure": "a calculated one from the Alexandria database"}, "ground_state": {"method": "r²SCAN", "program": "our DFT code", "energy_above_hull_meV_per_atom": 18, "magnetic_order": "none"}, "notes_on_the_results": {"notes": ["Within 1.5 eV of the Fermi level the density of states, per eV and atom and averaged over about 0.1 eV, is highest (0.92) at +0.65 eV. Within 1.5 eV of the Fermi level it is lowest (0.36) at −1.35 eV.", "The rest of the states lies in shells that aren't named, such as most elements' outer s, or in no orbital, as between the atoms. At the Fermi level it is so large that the named shells are a poor description. Most metals' empty p shells aren't projected on, so their neighbours' counts and shares take in part of that weight.", "The remaining notes are on the crystal's structure and ground state.", "Another structure of this formula, one built by analogy with a form of Sr₃Ga₄, in space group Immm, lies 13 meV per atom below the crystal."]}, "run_times": {"this_property": ["Our DFT code, r²SCAN single point with density of states, 2 runs (14 atoms, 192 k-points, 1,280-point k-mesh for the density of states): 53 to 57 s each on 16 vCPUs (AMD EPYC).", "Of these, the runs added for the analysis of the shells (methods run: r²SCAN) used 15 vCPU-minutes.", "Of these, the runs added for the analysis of the Fermi level (methods run: r²SCAN) used 14 vCPU-minutes.", "A calculation may also rest on runs that weren't added for it."]}}